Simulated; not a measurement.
{"formula": "Cs5U2S4ICl8", "space_group": "Immm", "property": "pair of antisites", "of": {"defect": "Cs and U on each other's sites", "charge": 0}, "method": {"name": "r²SCAN+rVV10 supercell, relaxed in a fixed cell", "program": "dft", "known_error": "It wasn't checked against measurement; in our tests larger cells changed it by up to 0.52 eV, and may change it by more where the two atoms aren't neighbours or leave their sites."}, "notes": ["Two nearby atoms of unlike elements, from among Cs and U, were exchanged in an antiferromagnetic supercell of 80 atoms that repeats every 10.8 Å, and all atoms were relaxed in the fixed cell.", "Only the neutral defect was calculated, though in a crystal with a gap a charged one may cost less.", "An element's sites are numbered in the order in which the structure lists them.", "The values leave out spin–orbit coupling.", "The remaining notes are on the crystal's structure and ground state.", "A partly filled 5f shell has several states in r²SCAN, and a calculation can end in one that is up to 0.1 eV per atom above the lowest, with another gap and another ranking of the magnetic orders.", "The ground state's moments on uranium are the spins alone, without the orbital moments that spin–orbit coupling brings. The real moments on uranium, and their order, may be quite different, or they may vanish.", "r²SCAN puts the filled 5f levels of uranium too high and the empty ones too low, so the real gap may be much wider than r²SCAN's, as it was by 1.5 to 2 eV in our tests of three dioxides.", "The ground state leaves out spin–orbit coupling, which may narrow its gap.", "r²SCAN+rVV10 can choose the wrong magnetic order, or give one to a crystal that really has none."], "values": {"energy_to_exchange_two_nearby_atoms_eV": 3.01}, "structure": {"cell": {"a": 7.429, "b": 10.465, "c": 17.278}, "sites": [["Cs", "2a", 0, 0, 0], ["Cs", "8l", 0, 0.2624, 0.3366], ["U", "4j", 0.5, 0, 0.3914], ["S", "8n", 0.2445, 0.4014, 0], ["I", "2b", 0, 0.5, 0.5], ["Cl", "8l", 0, 0.241, 0.1384], ["Cl", "8m", 0.2551, 0, 0.2782]], "relaxed_in": "r²SCAN+rVV10", "starting_structure": "a calculated one from the Materials Project"}, "ground_state": {"method": "r²SCAN+rVV10", "program": "dft", "energy_above_hull_meV_per_atom": 0, "magnetic_order": "antiferromagnetic"}, "notes_on_the_results": {"notes": ["The cheapest pair is Cs2–U (4.66 Å), whose exchange takes 3.01 eV.", "The mean distance to the atoms that were nearest to each site goes from 3.66 to 3.29 Å with U on Cs2's site (2 S, 1 I and 7 Cl, which end at 2.70 to 4.95 Å) and from 2.76 to 3.38 Å with Cs on U's site (4 S and 4 Cl, which end at 3.19 to 3.56 Å). Those atoms are each site's nearest before the swap, and needn't be so afterwards. The distances that shorten by 0.4 Å or more, to under 3.6 Å, are 2 Cl–U from 3.67 to 2.72 Å, 1 Cl–U from 3.43 to 2.75 Å, 1 Cl–U from 3.74 to 2.92 Å, 2 Cl–U from 3.48 to 3.00 Å, 1 S–U from 3.81 to 2.99 Å, 3 Cl–Cl from 3.97 to 3.24 Å and 2 more, which may include new bonds. In all, 1 U, 1 Cs, 2 S, 1 I and 3 Cl move by 0.7 to 1.8 Å.", "The exchanged atoms' moments: U −2.4 μB, against −1.9 on its own site. Each is counted in a sphere whose size follows the atom's shortest bond, so part of a change can come from that. The crystal's gap in r²SCAN+rVV10 is 0.93 eV, and the swap leaves 1.0 empty states in it, about 0.5 eV above the valence band. Further empty levels lie down to about 0.2 eV under the conduction band, and its filled levels lie up to about 0.2 eV above the valence band.", "A learned potential (PET-OMat) gave DFT its first guesses, and found no other low minimum by pushing the atoms around this pair, leaving aside any in which it goes back. Also relaxed: another Cs2–U (4.66 Å), 0.01 eV higher; a third Cs2–U (4.66 Å), 0.50 eV higher; a fourth Cs2–U (4.66 Å) from its first guess, 0.50 eV higher; a fourth Cs2–U (4.66 Å) from a pushed guess, 0.53 eV higher; Cs2–U (4.72 Å), 0.95 eV higher. Further pairs were relaxed only with that potential, which puts Cs1–U (5.56 Å), another Cs2–U (4.72 Å), a third Cs2–U (4.72 Å) and 2 more higher, though it can misrank them."]}, "run_times": {"this_property": ["The learned potential PET-OMat, relaxations of a supercell with an antisite pair (80 atoms, 10 defect positions): 87 s on 16 vCPUs (AMD EPYC).", "r²SCAN+rVV10 relaxation in a fixed cell, 11 runs (80 atoms, 6 k-points, spin-polarised): from 4.6 min (7 steps) to 22 min (13 steps) on 16 vCPUs (AMD EPYC), summing to 90 min.", "r²SCAN+rVV10 single point, 13 runs (80 atoms, spin-polarised): from 93 s (6 k-points) to 8.9 min (24 k-points) on 16 vCPUs (AMD EPYC), summing to 57 min.", "Together these used 39 vCPU-hours.", "Its runs, timed or not, include those on the perfect crystal."]}}